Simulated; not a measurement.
{"formula": "MnCu3", "space_group": "Pm-3m", "property": "surface energy and work function", "of": {"face": "(1 1 1)", "termination": "MnCu3, with MnCu3 at 2.12 Å beneath it as cut"}, "method": {"name": "r²SCAN on a slab", "program": "dft", "known_error": "In our r²SCAN tests on four faces of Fe and Ni, work functions were 0.25 to 1.0 eV too low, and Fe's mean surface energy matched measurement; other magnets' are untested."}, "notes": ["The slab was started in the crystal's magnetic order, and no other was tried at the face.", "The surface stress is rough: in our test on one face of a metal, it went from 0.8 to 1.9 N/m with the mesh and the thickness.", "The moments are sizes, for each element's outermost atoms, however deep those lie. Each is within a sphere whose radius is about 0.4 of its atom's shortest bond, so a change in that bond at the face changes the value by that alone.", "The cut breaks 25.7 Cu–Cu (2.58 to 2.61 Å) and 25.7 Mn–Cu (2.58 to 2.61 Å) bonds per nm², for the two new faces together.", "The slab is bare and stoichiometric. A learned potential (PET-OMat) chose its cut and starting positions, from which r²SCAN relaxed it. A reconstruction may have been missed, and no other thickness was tried.", "The remaining notes are on the crystal's structure and ground state.", "r²SCAN can give a metal moments that are too large, or that the real one lacks, and can choose the wrong order."], "caution": "The crystal's structure or ground state is in some doubt; see the notes after the results.", "structure": {"cell": {"a": 3.673}, "sites": [["Mn", "1a", 0, 0, 0], ["Cu", "3c", 0, 0.5, 0.5]], "relaxed_in": "r²SCAN", "starting_structure": "an ordered model of a disordered alloy, made by putting other elements into a structure from the Materials Project or the Crystallography Open Database and relaxing it with the learned potential PET-OMat", "slab": {"atoms": 40, "thickness_A": 10.6, "surface_cell": {"a": 5.16, "b": 9.06, "gamma": 90.0}}}, "values": {"surface_energy_J_per_m2": 1.45, "work_function_eV": 4.57, "tensile_surface_stress_averaged_over_directions_N_per_m": 1.5, "outer_atoms_move_out_from_slab_middle_A": {"Cu": -0.09, "Mn": 0.1}, "moment_within_spheres_of_topmost_atoms_μB": {"Mn": 4.15}, "their_moment_within_spheres_in_the_crystal_μB": {"Mn": 3.94}}, "ground_state": {"method": "r²SCAN", "program": "dft", "energy_above_hull_meV_per_atom": 51, "magnetic_order": "antiferromagnetic"}, "notes_on_the_results": {"notes": ["The remaining notes are on the crystal's structure and ground state.", "Another structure of this formula, one from the Materials Project in space group P6_3/mmc, lies 16 meV per atom below the crystal.", "In its magnetic order, a distortion strains the crystal by up to 1.4%, which is averaged out in the structure that is given."]}, "run_times": {"this_property": ["The learned potential PET-OMat, first guess at the structure, which DFT may not use (8 atoms): 9 s on 4 vCPUs (AMD EPYC).", "The learned potential PET-OMat, screening and relaxations of candidate slabs, 3 runs (at most 96 atoms): from 24 s (1 face) to 73 s (8 faces) on 16 vCPUs, summing to 2.0 min.", "r²SCAN relaxation in a fixed cell, 4 runs (spin-polarised, cell with vacuum): from 26 s (16 atoms, 100 k-points, 4 steps) to 86 s (40 atoms, 28 k-points, 4 steps) on 16 vCPUs (AMD EPYC), summing to 3.8 min.", "r²SCAN single point, 7 runs (spin-polarised): from 12 s (8 atoms, 2,025 k-points) to 1.7 min (32 atoms, 88 k-points, cell with vacuum) on 16 vCPUs (AMD EPYC), summing to 6.5 min.", "Together these used 3.3 vCPU-hours.", "These runs were for 4 cuts of its faces together."]}}